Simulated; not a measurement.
{"fragment": "CH3C(O)CHC(CH2)O", "formula": "C5H6O2", "face": "Co(0001)", "about": "Part of a network of reactions for the thermal atomic layer deposition of Co on itself. The slab was cut from the crystal at rev-vdW-DF2's lattice (a = 2.478, c = 4.003 Å), and is 6.0 Å thick, with its lowest 50% of atoms held. It's a magnet in rev-vdW-DF2, with up to 1.7 μB on an atom, and the learned potentials that proposed its structures take no spin. In rev-vdW-DF2's tests of this slab with Cl, CO and an adatom, a finer k-mesh than the energies' moved an energy of adsorption by up to 0.02 eV (1.2%), a wider cell (where the site was the same) by 0.01 eV (0.7%), and more held layers by 0.02 eV (0.9%), where the percentages are of those energies' mean size. r²SCAN+rVV10 makes the clean slab a stronger magnet than rev-vdW-DF2 does (1.80 μB an atom against 1.67), and can stand apart on it: counted from CH₄ and H₂, it puts a C atom 0.67 eV higher, against at most 0.13 on the pure metals without spin.", "method": "Plane-wave PAW DFT. rev-vdW-DF2 made the structures and vibrations, from starts that learned potentials proposed, and r²SCAN+rVV10, optB88-vdW and RPBE are single points on those structures. optB88-vdW is close kin to rev-vdW-DF2, so their agreement shows little, and RPBE has no dispersion, so it binds large fragments too weakly. A star marks what is adsorbed. Each fragment is alone in its cell on a clean face, where a film that grows is crowded and rough. Energies are electronic, with no zero-point energy unless they say so. The slab is Co64, with its lowest 32 atoms held, in a cell of 0.85 nm² by 22.5 Å, with a dipole correction. Its k-mesh is 2×2 shifted for structures and 3×3 shifted for energies, which are extrapolated from a Gaussian smearing of 0.2 eV. Each energy had a search for lower electronic states. rev-vdW-DF2's also tested for a magnet, and the other methods have spin only where it found one. Free molecules and solids were relaxed in rev-vdW-DF2 too, in cells and meshes of their own, and each method has one cutoff for them and the slab. Atoms count as bonded within 1.22 times the sum of their covalent radii plus 0.1 Å, and hollows of different stacking aren't told apart. Wavenumbers are with the slab held still, so by the reduced mass the stretch of a bond to one of its atoms is too low, by up to about half where that atom is much the lighter.", "search": "The learned potential PET-MAD relaxed 112 starts, which were made by docking it at random sites. It then tried 96 changes to the lowest. Another learned potential relaxed 144 more starts. DFT relaxed 5 of the proposed structures.", "known_errors": ["Against 9 binding energies of H, O and small molecules on Ru, Rh and Ir, derived from measurements, the mean absolute error was 0.33 eV (29% of the mean size) in rev-vdW-DF2, 0.49 (43%) in r²SCAN+rVV10, 0.33 (29%) in optB88-vdW and 0.29 (25%) in RPBE. In rev-vdW-DF2, all of them were too strong. RPBE's error is mostly that of NH₃ and two alkanes, which it binds too weakly or not at all. In rev-vdW-DF2, 7 differences between them of over 0.2 eV (0.61 on average) were 25% off, and 100% had the right sign. So rev-vdW-DF2 missed our pass mark (0.2 eV and 25%, with differences under 50% off and 85% right in sign). Trends between faces are barely tested. No measured case had a halogen, a precursor or a large ligand, or was on Mo or a compound.", "A random 75 early fragments were searched again, about three times as hard and from another seed. In rev-vdW-DF2 that found a state over 0.1 eV lower (3% of a mean formation energy) in 6 of them, by at most 0.8 eV. The larger ones among them had had about 50 to 65 starts on PET-MAD, where later ones have 112."], "first_starts_that_became_something_else_on_PET-MAD": {"CH3C(O)CHCCH2* + O*": 3, "CH3C(O)CHCH2CO*": 1, "CH3C(O)CHC(CH)O* + H*": 1}, "formation_energy_eV": {"reaction": "5 CH4(g) + 2 H2O(g) → CH3C(O)CHC(CH2)O* + 9 H2(g)", "rev-vdW-DF2": 4.45, "r²SCAN+rVV10": 4.95, "optB88-vdW": 4.41, "RPBE": 7.28, "range": "2.87 eV, 54% of their mean size (0.54 eV without RPBE)", "signs": "agree"}, "in_rev-vdW-DF2": {"bonded": "C to 2 Co; C to 1 Co (×3); O to 2 Co (×2)", "bonds_to_the_slab_Å": {"C1–Co(s)": [2.14, 2.24], "C4–Co(s)": [1.98], "O5–Co(s)": [2.02, 2.12], "C6–Co(s)": [2.25], "C8–Co(s)": [2.11], "O13–Co(s)": [1.98, 2.1]}, "own_bonds_Å": {"C1–C4": 1.46, "C4–O5": 1.35, "C4–C6": 1.46, "C6–C8": 1.43, "C8–C9": 1.5, "C8–O13": 1.35}, "bader_charge_e": -1.3, "bader_charges_e": {"C1": -0.27, "C4": 0.51, "O5": -1.06, "C6": -0.12, "C8": 0.5, "C9": 0.03, "O13": -1.06}, "work_function_eV": {"clean": 5.21, "with_it": 4.35}, "d_band_centre_of_the_bonded_atoms_when_clean_eV": -1.39, "moment_of_the_cell_μB": {"clean": 106.89, "with_it": 105.92}, "largest_move_of_a_slab_atom_Å": 0.22, "wavenumbers_cm-1": "96 115 145 178 203 227 246 288 301 332 378 399 487 492 589 627 679 806 850 860 938 959 985 999 1109 1198 1259 1260 1338 1349 1403 1407 1430 2777 2908 2954 2959 3022 3045", "poses_and_their_eV_above_it_on_the_structures_mesh": [["C to 2 Co; C to 1 Co (×3); O to 2 Co (×2)", 0.0], ["C to 1 Co (×3); O to 2 Co; O to 1 Co", 0.09], ["C to 1 Co (×4); O to 2 Co (×2)", 0.14]], "structure_Å": "C1 0.00 0.00 1.75; H2 -0.92 0.57 2.03; H3 0.90 0.41 2.24; C4 -0.18 -1.44 1.86; O5 -1.43 -1.95 1.72; C6 0.96 -2.32 2.06; H7 1.85 -1.85 2.50; C8 0.94 -3.75 2.09; C9 1.90 -4.51 2.96; H10 2.86 -3.97 3.07; H11 2.10 -5.51 2.55; H12 1.45 -4.63 3.96; O13 -0.16 -4.43 1.70; Co(s) -1.06 0.98 0.03; Co(s) 0.24 -1.12 -0.05; Co(s) -1.17 -3.38 0.18; Co(s) -2.34 -1.22 0.07; Co(s) 1.50 -3.29 0.10; Co(s) 0.17 -5.49 0.07"}, "run_times": ["a search for a fragment's poses with the learned potential PET-MAD (77 atoms): 646 s on 16 vCPUs (Intel Xeon).", "relaxations with a learned potential, and not DFT (77 atoms): 29 s on one shared H100.", "rev-vdW-DF2 relaxation of a slab, 6 runs (64 to 77 atoms): 82 to 522 s each on 16 vCPUs (AMD EPYC, Intel Xeon).", "rev-vdW-DF2 single point on a slab, with a search for lower electronic states, 4 runs (64 to 77 atoms): 134 to 294 s each on 16 vCPUs (AMD EPYC, Intel Xeon).", "r²SCAN+rVV10 single point on a slab, with a search for lower electronic states, 2 runs (64 to 77 atoms): 241 to 1,665 s each on 16 vCPUs (AMD EPYC, Intel Xeon).", "optB88-vdW single point on a slab, with a search for lower electronic states, 2 runs (64 to 77 atoms): 157 to 277 s each on 16 vCPUs (AMD EPYC, Intel Xeon).", "RPBE single point on a slab, with a search for lower electronic states, 2 runs (64 to 77 atoms): 124 to 153 s each on 16 vCPUs (AMD EPYC).", "rev-vdW-DF2 force constants of an adsorbate by finite differences in the DFT code, 3 runs (77 atoms): 471 to 699 s each on 16 vCPUs (AMD EPYC)."]}